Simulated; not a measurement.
{"formula": "K2Cu(CO3)(PO4)", "space_group": "P-1", "property": "electric field gradients and quadrupole couplings", "method": {"name": "r²SCAN", "program": "dft", "known_error": "In our tests on 74 crystals, 83 quadrupole couplings of various elements lay typically 10% from the measured ones, and within 25% four times in five, though small ones can be far off."}, "notes": ["The gradients are for atoms at rest. Vzz is the tensor's principal value of largest size. A coupling is the size of eQVzz/h, for the isotope's tabulated quadrupole moment Q (Stone, IAEA, INDC(NDS)-0833, 2021). A site's number counts its element's sites in the structure's order.", "The remaining notes are on the crystal's structure and ground state.", "In our tests on oxides and fluorides of Cu or Ag that is beyond divalent, the gap in r²SCAN was typically 45 to 65% narrower than HSE06's, which may itself be too wide."], "values": {"sites": {"K1": {"Vzz_1e21_V_per_m2": 2.26, "asymmetry": 0.77, "isotope": "39K", "quadrupole_coupling_size_MHz": 3.29, "highest_NQR_line_MHz": 1.8}, "K2": {"Vzz_1e21_V_per_m2": -1.41, "asymmetry": 0.7, "isotope": "39K", "quadrupole_coupling_size_MHz": 2.05, "highest_NQR_line_MHz": 1.11}, "Cu": {"Vzz_1e21_V_per_m2": -17.1, "asymmetry": 0.04, "Vzz_axis": "at 88° to its shortest bond (to O)", "isotope": "63Cu", "quadrupole_coupling_size_MHz": 90.9, "highest_NQR_line_MHz": 45.5}, "C": {"Vzz_1e21_V_per_m2": 2.75, "asymmetry": 0.59}, "P": {"Vzz_1e21_V_per_m2": -4.42, "asymmetry": 0.71}, "O1": {"Vzz_1e21_V_per_m2": -9.84, "asymmetry": 0.8, "isotope": "17O", "quadrupole_coupling_size_MHz": 6.09, "highest_NQR_line_MHz": 1.67}, "O2": {"Vzz_1e21_V_per_m2": 12.4, "asymmetry": 0.67, "isotope": "17O", "quadrupole_coupling_size_MHz": 7.7, "highest_NQR_line_MHz": 2.15}, "O3": {"Vzz_1e21_V_per_m2": -9.58, "asymmetry": 0.79, "isotope": "17O", "quadrupole_coupling_size_MHz": 5.93, "highest_NQR_line_MHz": 1.62}, "O4": {"Vzz_1e21_V_per_m2": 7.71, "asymmetry": 0.19, "isotope": "17O", "quadrupole_coupling_size_MHz": 4.77, "highest_NQR_line_MHz": 1.42}, "O5": {"Vzz_1e21_V_per_m2": 7.84, "asymmetry": 0.15, "isotope": "17O", "quadrupole_coupling_size_MHz": 4.85, "highest_NQR_line_MHz": 1.45}, "O6": {"Vzz_1e21_V_per_m2": 11.9, "asymmetry": 0.72, "isotope": "17O", "quadrupole_coupling_size_MHz": 7.35, "highest_NQR_line_MHz": 2.04}, "O7": {"Vzz_1e21_V_per_m2": -9.18, "asymmetry": 0.8, "isotope": "17O", "quadrupole_coupling_size_MHz": 5.68, "highest_NQR_line_MHz": 1.55}}}, "structure": {"cell": {"a": 5.014, "b": 8.758, "c": 8.286, "alpha": 94.31, "beta": 90.96, "gamma": 92.36}, "sites": [["K", "2i", 0.2365, 0.1992, 0.0206], ["K", "2i", 0.2399, 0.3063, 0.4782], ["Cu", "2i", 0.3071, 0.6406, 0.2106], ["C", "2i", 0.2335, 0.8956, 0.2761], ["P", "2i", 0.2115, 0.5805, 0.7913], ["O", "2i", 0.0509, 0.7825, 0.2651], ["O", "2i", 0.0995, 0.4628, 0.1939], ["O", "2i", 0.1875, 0.0315, 0.295], ["O", "2i", 0.2623, 0.7121, 0.9198], ["O", "2i", 0.2681, 0.6159, 0.6191], ["O", "2i", 0.3631, 0.4359, 0.8351], ["O", "2i", 0.4685, 0.8379, 0.257]], "relaxed_in": "r²SCAN", "starting_structure": "a calculated one from the Alexandria database"}, "ground_state": {"method": "r²SCAN", "program": "dft", "energy_above_hull_meV_per_atom": 40, "magnetic_order": "none"}, "notes_on_the_results": {"notes": ["By Löwdin's projections, Cu's d orbitals hold 9.17 electrons, and dxy + dx²−y² − (dxz + dyz)/2 − dz² is −0.71, with z along the axis of Vzz. These counts move charge from anions to cations, so they compare only between sites with like neighbours, and to about 0.03 electron. A positive imbalance makes Vzz more positive, but uneven p orbitals, which aren't counted, often outweigh it."]}, "run_times": {"this_property": ["r²SCAN single point with electric field gradients (24 atoms, 120 k-points): 31 s on 16 vCPUs (Intel Xeon).", "r²SCAN single point (24 atoms, 120 k-points): 33 s on 16 vCPUs (Intel Xeon).", "Together these used 17 vCPU-minutes."]}}